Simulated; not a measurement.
{"material": "R-3m SrSn₂As₂(0001) on I4/mcm Ta₂B(101)", "family": "joints between two conductors", "design": {"substrate": "Ta2B", "film": "SrSn2As2", "fit": 1}, "method": "One abrupt interface between two stoichiometric slabs in vacuum, at 0 K, with the film strained to the substrate. Indices are on the axes of each space group's standard setting. Each crystal was relaxed beforehand in r²SCAN+rVV10 in VASP. The learned potential PET-MAD ranked its faces and endings, and with D3 chose the arrangement, and but for magnetic metals and some other magnets set the film's thinning and inner displacements and each slab's far face, which DFT holds as they are. r²SCAN+rVV10 in our DFT code (PAW, 480 eV, dipole correction) relaxed up to 6 Å on each side of the interface, and the same atoms of each slab alone, for up to three pairs of endings. The values are those of the pair with the highest work of separation less the cost of its two cuts, which is the potential's less what the bare slabs gain in DFT.", "check_against_measurements": {"summary": "The works were compared with published values for 30 pairs. The 6 pairs of solid elements, whose values rest on estimated surface energies, were 0.27 J/m² off (root mean square), but the 24 of a metal on a carbide, nitride or boride, mostly measured as liquid drops and then raised by 28% (the median by which the solid metals' calculated surface energies exceed their liquids' measured surface tensions), were 1.3 J/m² too high on average, and their differences hardly beat predicting none (1.15 against 1.26 J/m²). The work functions of 41 faces, nearly all of elements, were 0.31 eV off, and 0.11 eV too low on average. Works between other compounds, and the distance, are unchecked. About a fifth of the library was added after this comparison: most of its magnets, ordered alloys and semimetals, every crystal of over 24 atoms, and those with Pr, Nd or a noble gas.", "properties": {"work of separation": {"bar": "missed, with an error in a change of 1.18 J/m², against a bar of 0.45 and 1.44 for predicting no change", "least_change_taken_as_resolved": "1.45 J/m²"}, "contact potential": {"bar": "missed, with an error in a change of 0.41 eV, against a bar of 0.30 and 0.82 for predicting no change", "least_change_taken_as_resolved": "0.45 eV"}}}, "warnings": ["Nothing tests how far the two crystals would react in time, or whether this interface could be grown. Other faces, endings or oxygen contents can give very different values."], "caution": "Some of these results are doubtful; see the notes after them.", "substrate": {"formula": "Ta2B", "space_group": "I4/mcm", "lattice_lengths_A": [5.768, 5.768, 4.861], "face": "(101)", "cells_in_the_ending": 1, "outer_planes_before_relaxing": "Ta, B at 0.3 Å, Ta at 0.6 Å, Ta at 1.9 Å", "on_the_relaxed_bare_face": "each element's outermost atom lies at a depth of 0.0 Å for Ta and 0.5 Å for B", "bare_work_function_eV": 3.66}, "film": {"formula": "SrSn2As2", "space_group": "R-3m", "lattice_lengths_A": [4.23, 4.23, 26.685], "face": "(0001)", "cells_in_the_ending": 1, "outer_planes_before_relaxing": "Sn, As at 1.4 Å", "on_the_relaxed_bare_face": "each element's outermost atom lies at a depth of 0.0 Å for Sn, 1.4 Å for As and 3.3 Å for Sr", "note": "The lattice lengths are the unstrained crystal's, and the bare levels the strained film's.", "bare_work_function_eV": 3.8}, "fit": "7 cells of SrSn₂As₂(0001) on 5 of Ta₂B(101), with [10-10] along [10-1], in 108.8 Å² and 175 atoms; the film is strained by +3.0% and −2.6% in the plane and +0.1% along its normal", "values": {"work_of_separation_J_per_m2": 2.09, "shortest_distance_across_A": 2.27, "contact_potential_eV": 0.14}, "standard_errors": {"contact_potential_eV": 0.16}, "definitions": {"work_of_separation_J_per_m2": "The energy to part the interface into two relaxed slabs, with the film still strained.", "shortest_distance_across_A": "The shortest distance between an atom of the substrate and one of the film.", "contact_potential_eV": "The film's work function less the substrate's, on the bare faces that join.", "standard_errors": "Rough allowances for tied endings, a field in a slab, charge in r²SCAN's bands or a semimetal's gap on the k-mesh. They aren't statistical, and leave out the method's own error."}, "search": ["the learned potential PET-MAD, with D3's dispersion, relaxed 32 placings, and has a work of separation of 2.27 J/m² for this one", "Ta₂B ends, before relaxing and in one cell of its face, in Ta, B at 0.3 Å, Ta at 0.6 Å, Ta at 1.9 Å", "SrSn₂As₂ ends, before relaxing and in one cell of its face, in Sn, As at 1.4 Å"], "other_endings": [], "bonding": "shortest distance across 2.27 Å (Sn–B, the film's atom first); contacts within 1.17 times their covalent radii and 0.7 Å of both atoms' shortest: Sn–B 2.8 per nm² at 2.27–2.46 Å, As–Ta 8.3 per nm² at 2.66–3.01 Å, Sn–Ta 17.5 per nm² at 2.73–3.33 Å", "structure": {"cell_A": [[5.992, 4.582, 0.0], [-11.756, 9.164, 0.0], [0.0, 0.0, 43.2]], "symbols": "Ta B Ta Ta B Ta Ta B Ta Ta B Ta Ta B Ta Ta B Ta Ta B Ta Ta B Ta Ta B Ta Ta B Ta Ta B Ta Ta B Ta Ta B Ta Ta B Ta Ta B Ta Ta B Ta Ta B Ta Ta B Ta Ta B Ta Ta B Ta Ta B Ta Ta B Ta Ta B Ta Ta B Ta Ta B Ta Ta B Ta Ta B Ta Ta B Ta Ta B Ta Ta B Ta Ta B Ta Ta B Ta Ta B Ta Ta B Ta Ta B Ta Sn As Sr As Sn Sn As Sr As Sn Sn As Sr As Sn Sn As Sr As Sn Sn As Sr As Sn Sn As Sr As Sn Sn As Sr As Sn Sn As Sr As Sn Sn As Sr As Sn Sn As Sr As Sn Sn As Sr As Sn Sn As Sr As Sn Sn As Sr As Sn Sn As Sr As Sn", "substrate_atoms": 105, "positions_from_the_learned_potential_A": [[-10.87, 8.58, 7.32], [-5.06, 10.72, 7.77], [-8.55, 6.71, 7.81], [-3.74, 9.18, 9.07], [-6.04, 9.93, 9.26], [-4.96, 12.03, 9.73], [-2.62, 11.27, 10.92], [-7.51, 8.8, 11.36], [-5.07, 9.47, 11.54], [-5.03, 11.89, 12.79], [-8.65, 7.91, 13.1], [-2.69, 10.04, 13.41], [-5.09, 9.47, 14.68], [-3.8, 11.64, 14.83], [-7.47, 7.56, 15.29], [-2.85, 10.01, 16.47], [-5.26, 10.49, 17.06], [-9.93, 8.06, 17.1], [-7.55, 7.48, 18.36], [-6.28, 9.7, 18.35], [-3.88, 10.28, 19.11], [-1.37, 8.58, 7.32], [-1.55, 6.14, 7.77], [0.95, 6.71, 7.81], [-0.23, 4.6, 9.07], [-2.54, 5.35, 9.26], [-1.46, 7.45, 9.73], [0.88, 6.68, 10.92], [-4.0, 4.22, 11.36], [-1.57, 4.89, 11.54], [-1.52, 7.31, 12.79], [0.85, 7.91, 13.1], [0.81, 5.46, 13.41], [-1.59, 4.88, 14.67], [-0.3, 7.05, 14.83], [2.03, 7.55, 15.28], [0.64, 5.42, 16.46], [-1.75, 5.9, 17.01], [-0.42, 8.09, 17.08], [1.9, 7.51, 18.33], [-2.76, 5.21, 18.39], [-0.39, 5.83, 19.07], [-6.12, 8.58, 7.32], [-6.3, 6.14, 7.77], [-3.8, 6.71, 7.81], [-4.98, 4.6, 9.07], [-1.3, 9.93, 9.26], [-6.21, 7.45, 9.73], [-3.87, 6.68, 10.92], [-2.76, 8.8, 11.36], [-0.32, 9.47, 11.54], [-6.27, 7.31, 12.79], [-3.9, 7.91, 13.1], [-3.94, 5.46, 13.41], [-0.34, 9.46, 14.66], [-5.05, 7.05, 14.84], [-2.71, 7.55, 15.28], [-4.09, 5.42, 16.48], [-6.51, 5.91, 16.97], [-5.16, 8.07, 17.1], [-2.82, 7.53, 18.29], [-1.52, 9.71, 18.35], [-5.24, 5.66, 19.02], [2.13, 3.99, 7.32], [1.95, 1.55, 7.77], [-7.3, 11.3, 7.81], [-8.48, 9.18, 9.07], [0.96, 0.76, 9.26], [2.05, 2.87, 9.73], [-7.37, 11.27, 10.92], [5.49, 4.22, 11.36], [-9.82, 9.47, 11.54], [1.98, 2.73, 12.79], [4.35, 3.33, 13.1], [-7.44, 10.04, 13.41], [-9.84, 9.46, 14.67], [3.2, 2.47, 14.85], [-6.23, 12.13, 15.3], [-7.6, 10.02, 16.48], [1.7, 1.34, 17.0], [3.07, 3.48, 17.13], [-6.23, 12.08, 18.58], [0.71, 0.55, 18.33], [-8.81, 10.04, 18.99], [-2.62, 3.99, 7.32], [3.2, 6.14, 7.77], [-0.3, 2.13, 7.81], [4.51, 4.6, 9.07], [2.21, 5.35, 9.26], [-2.7, 2.87, 9.73], [-0.36, 2.1, 10.92], [0.75, 4.22, 11.36], [3.18, 4.89, 11.54], [-2.77, 2.73, 12.79], [-0.39, 3.33, 13.1], [-0.43, 0.88, 13.41], [3.15, 4.86, 14.66], [-1.56, 2.46, 14.85], [0.78, 2.96, 15.3], [-0.61, 0.84, 16.48], [2.96, 5.91, 16.91], [-1.66, 3.51, 17.11], [0.69, 2.94, 18.51], [1.96, 5.2, 18.32], [4.14, 5.73, 18.95], [-0.75, 4.21, 35.88], [1.23, 5.73, 34.5], [-1.04, 6.59, 32.57], [-0.81, 4.17, 30.6], [-3.05, 5.05, 29.24], [-1.08, 6.55, 27.0], [-0.82, 4.16, 25.65], [1.11, 5.64, 23.78], [-1.19, 6.44, 21.62], [-1.97, 3.73, 20.24], [-3.25, 7.48, 35.88], [-1.27, 9.0, 34.5], [-3.54, 9.86, 32.57], [-3.31, 7.44, 30.6], [-5.55, 8.32, 29.24], [-3.58, 9.82, 27.0], [-3.33, 7.43, 25.65], [-1.37, 8.88, 23.72], [-3.75, 9.9, 21.88], [-3.52, 7.49, 20.94], [1.0, 8.14, 35.88], [-3.01, 5.08, 34.5], [-5.28, 5.93, 32.57], [0.94, 8.09, 30.6], [-1.3, 8.98, 29.24], [-5.33, 5.9, 27.0], [0.92, 8.08, 25.65], [-3.09, 4.95, 23.66], [-5.41, 5.67, 21.7], [1.2, 7.64, 21.1], [-5.75, 10.76, 35.88], [-9.76, 7.7, 34.5], [-6.04, 13.13, 32.57], [-5.81, 10.71, 30.6], [-8.05, 11.59, 29.24], [-6.09, 13.1, 27.0], [-5.83, 10.7, 25.65], [-3.86, 12.22, 23.87], [-5.39, 12.04, 21.12], [-6.41, 9.51, 20.67], [-7.5, 6.83, 35.88], [-5.52, 8.35, 34.5], [-7.79, 9.21, 32.57], [-7.56, 6.79, 30.6], [-9.8, 7.67, 29.24], [-7.83, 9.17, 27.0], [-7.57, 6.78, 25.65], [-5.66, 8.24, 23.76], [-9.03, 9.61, 21.64], [-7.74, 6.91, 21.1], [3.5, 4.87, 35.88], [-0.51, 1.8, 34.5], [-2.78, 2.66, 32.57], [3.44, 4.82, 30.6], [1.2, 5.7, 29.24], [-2.83, 2.62, 27.0], [3.42, 4.81, 25.65], [-0.55, 1.8, 23.76], [3.33, 5.47, 21.58], [3.2, 3.31, 20.18], [-10.0, 10.1, 35.88], [-8.02, 11.62, 34.5], [1.47, 3.31, 32.57], [-10.06, 10.06, 30.6], [-0.54, 1.78, 29.24], [1.42, 3.28, 27.0], [-10.08, 10.05, 25.65], [-7.93, 11.73, 23.53], [0.69, 4.12, 21.04], [0.35, 1.0, 20.69]], "relaxed_positions_A": [[-10.87, 8.58, 7.32], [-5.06, 10.72, 7.77], [-8.55, 6.71, 7.81], [-3.74, 9.18, 9.07], [-6.04, 9.93, 9.26], [-4.96, 12.03, 9.73], [-2.62, 11.27, 10.92], [-7.51, 8.8, 11.36], [-5.07, 9.47, 11.54], [-5.03, 11.89, 12.79], [-8.65, 7.91, 13.1], [-2.69, 10.04, 13.41], [-5.09, 9.44, 14.66], [-3.85, 11.61, 14.88], [-7.49, 7.57, 15.27], [-2.82, 10.01, 16.47], [-5.24, 10.51, 17.01], [-9.91, 8.09, 17.1], [-7.56, 7.48, 18.32], [-6.29, 9.72, 18.31], [-3.84, 10.38, 19.09], [-1.37, 8.58, 7.32], [-1.55, 6.14, 7.77], [0.95, 6.71, 7.81], [-0.23, 4.6, 9.07], [-2.54, 5.35, 9.26], [-1.46, 7.45, 9.73], [0.88, 6.68, 10.92], [-4.0, 4.22, 11.36], [-1.57, 4.89, 11.54], [-1.52, 7.31, 12.79], [0.85, 7.91, 13.1], [0.81, 5.46, 13.41], [-1.59, 4.86, 14.65], [-0.35, 7.01, 14.89], [2.0, 7.57, 15.27], [0.67, 5.42, 16.49], [-1.72, 5.92, 16.98], [-0.41, 8.12, 17.09], [1.91, 7.51, 18.32], [-2.76, 5.21, 18.41], [-0.38, 5.89, 19.09], [-6.12, 8.58, 7.32], [-6.3, 6.14, 7.77], [-3.8, 6.71, 7.81], [-4.98, 4.6, 9.07], [-1.3, 9.93, 9.26], [-6.21, 7.45, 9.73], [-3.87, 6.68, 10.92], [-2.76, 8.8, 11.36], [-0.32, 9.47, 11.54], [-6.27, 7.31, 12.79], [-3.9, 7.91, 13.1], [-3.94, 5.46, 13.41], [-0.35, 9.44, 14.65], [-5.1, 7.01, 14.89], [-2.73, 7.55, 15.29], [-4.05, 5.42, 16.48], [-6.48, 5.94, 16.91], [-5.15, 8.1, 17.1], [-2.81, 7.54, 18.28], [-1.52, 9.72, 18.35], [-5.23, 5.72, 19.02], [2.13, 3.99, 7.32], [1.95, 1.55, 7.77], [-7.3, 11.3, 7.81], [-8.48, 9.18, 9.07], [0.96, 0.76, 9.26], [2.05, 2.87, 9.73], [-7.37, 11.27, 10.92], [5.49, 4.22, 11.36], [-9.82, 9.47, 11.54], [1.98, 2.73, 12.79], [4.35, 3.33, 13.1], [-7.44, 10.04, 13.41], [-9.85, 9.45, 14.65], [3.14, 2.44, 14.9], [-6.24, 12.15, 15.29], [-7.58, 10.03, 16.46], [1.73, 1.37, 16.96], [3.08, 3.53, 17.13], [-6.25, 12.07, 18.52], [0.72, 0.56, 18.34], [-8.75, 10.07, 18.97], [-2.62, 3.99, 7.32], [3.2, 6.14, 7.77], [-0.3, 2.13, 7.81], [4.51, 4.6, 9.07], [2.21, 5.35, 9.26], [-2.7, 2.87, 9.73], [-0.36, 2.1, 10.92], [0.75, 4.22, 11.36], [3.18, 4.89, 11.54], [-2.77, 2.73, 12.79], [-0.39, 3.33, 13.1], [-0.43, 0.88, 13.41], [3.15, 4.85, 14.65], [-1.6, 2.43, 14.91], [0.76, 2.98, 15.3], [-0.58, 0.84, 16.48], [3.0, 5.93, 16.89], [-1.65, 3.53, 17.1], [0.67, 2.94, 18.5], [1.96, 5.21, 18.37], [4.19, 5.74, 18.95], [-0.74, 4.34, 35.89], [1.24, 5.86, 34.51], [-1.03, 6.71, 32.58], [-0.8, 4.29, 30.61], [-3.04, 5.17, 29.25], [-1.08, 6.68, 27.01], [-0.82, 4.28, 25.66], [1.14, 5.77, 23.71], [-1.16, 6.56, 21.63], [-1.96, 3.7, 20.18], [-3.25, 7.61, 35.89], [-1.26, 9.13, 34.51], [-3.53, 9.99, 32.58], [-3.3, 7.57, 30.61], [-5.54, 8.45, 29.25], [-3.58, 9.95, 27.01], [-3.32, 7.56, 25.66], [-1.38, 8.98, 23.71], [-3.75, 9.87, 21.83], [-3.52, 7.44, 20.92], [1.0, 8.27, 35.89], [-3.01, 5.2, 34.51], [-5.28, 6.06, 32.58], [0.94, 8.22, 30.61], [-1.3, 9.1, 29.25], [-5.32, 6.02, 27.01], [0.93, 8.21, 25.66], [-3.08, 5.06, 23.63], [-5.44, 5.68, 21.71], [1.28, 7.73, 21.08], [-5.75, 10.88, 35.89], [-9.76, 7.82, 34.51], [-6.04, 13.26, 32.58], [-5.81, 10.84, 30.61], [-8.05, 11.72, 29.25], [-6.08, 13.22, 27.01], [-5.82, 10.83, 25.66], [-3.84, 12.36, 23.74], [-5.44, 11.99, 21.07], [-6.33, 9.36, 20.55], [-7.49, 6.96, 35.89], [-5.51, 8.48, 34.51], [-7.78, 9.33, 32.58], [-7.55, 6.91, 30.61], [-9.79, 7.79, 29.25], [-7.83, 9.29, 27.01], [-7.57, 6.9, 25.66], [-5.67, 8.32, 23.7], [-8.82, 9.8, 21.61], [-7.81, 6.96, 21.1], [3.5, 4.99, 35.89], [-0.51, 1.93, 34.51], [-2.78, 2.79, 32.58], [3.45, 4.95, 30.61], [1.21, 5.83, 29.25], [-2.82, 2.75, 27.01], [3.43, 4.94, 25.66], [-0.51, 1.96, 23.7], [3.47, 5.47, 21.64], [3.17, 3.37, 20.13], [-10.0, 10.23, 35.89], [-8.01, 11.75, 34.51], [1.47, 3.44, 32.58], [-10.05, 10.18, 30.61], [-0.54, 1.9, 29.25], [1.43, 3.4, 27.01], [-10.07, 10.17, 25.66], [-7.88, 11.9, 23.56], [0.62, 4.06, 21.07], [0.44, 0.92, 20.71]], "largest_force_eV_per_A": 0.04}, "notes_on_the_results": {"warnings": ["SrSn₂As₂ has few states at its Fermi level, which its faces, strain or doping can therefore move, and it's calculated without spin–orbit coupling. On this k-mesh its slab shows a gap of 0.32 eV, within which that level is unsure, and the standard errors allow half of it.", "The joined cell has rearranged, moving an atom of As in SrSn₂As₂ by 1.9 Å, and another search could end elsewhere."]}, "run_times": ["structure search with the learned potential PET-MAD and D3 (175 atoms): 288 s on 16 vCPUs (AMD EPYC).", "r²SCAN+rVV10 relaxation of a slab in our DFT code, 3 runs (70 to 175 atoms): 204 to 849 s each on 16 vCPUs (Intel Xeon).", "r²SCAN+rVV10 single point of a slab in our DFT code (175 atoms): 589 s on 60 vCPUs (Intel Xeon).", "r²SCAN+rVV10 single point of a slab in our DFT code, 2 runs (70 to 105 atoms): 194 to 297 s each on 16 vCPUs (Intel Xeon)."]}